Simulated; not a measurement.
{"film": "amorphous In–Zn oxide (In:Zn = 1:1)", "defect": "one H in an oxygen vacancy", "method": "Plane-wave PAW DFT in VASP 6.6.1, with the potentials In_d, Ga_d_GW, Zn, O and H, at 450 eV, in a periodic amorphous cell of about 72 metal atoms, made self-consistent at the one k-point (¼, ¼, ¼). Each run begins with a rough one in PBEsol, which in a charged cell gives a BRMIX warning, as it starts from neutral atoms. Every run is a single point at a structure that r²SCAN relaxed in our DFT code, in a cell that a learned potential had quenched. A defect's structure is a minimum from a search about one site. It needn't be the lowest there, nor its charge the stable one. The cell has one defect for about 100 O, and a uniform background cancels any charge. Its O are matched to the perfect film's by the least movement, which also names any vacant site, and a distance from the defect is from the nearest of that site and its H. r²SCAN and LAK are meta-GGAs, and HSE06 is a screened hybrid. A shift is a core electron's binding energy, as XPS sees it, less its element's mean in the perfect cell. An initial-state shift has no hole, and is that of the depth of r²SCAN's 1s level, for the metals too. A shift with the hole comes from the cost in total energy of taking an electron from one atom's O 1s, In 3d, Ga 2p or Zn 2p shell and out of the cell, while the valence electrons relax, without spin, and the atoms and the other core electrons are held. That cost less the 1s level's depth is set against its mean over eight O, or two atoms of that metal, drawn at random from the perfect cell, and the difference is added to the initial-state shift. A defect's cell is aligned with the perfect one on the levels of the half of the atoms that lie furthest from the defect. The atoms described are any hydroxyl's O, the nearest metal to any H on metal and, where electrons are trapped, the nearby metal or pair of metals whose spheres gain most s electrons in r²SCAN. Beside an H, those must also match the metals that hold the electrons in our DFT code. If that leaves no O or no metal, the most changed one is added, which is that within 4 Å whose 1s level the defect moves most, up or down. In, Ga and Zn count as bonded to O within 2.65, 2.35 and 2.5 Å, and to H within 2.45, 2.2 and 2.25, and H to O within 1.3.", "film's_making": "The film is modelled by 7 cubic, periodic and stoichiometric cells of 162 atoms, with no surface and no hydrogen of their own. A learned potential cooled each from a melt, at 10 K/ps from 1,900 to 700 K, at no pressure. 5 more of this film's cells were dropped for beginning to crystallise. r²SCAN relaxed the cells to zero pressure, though a cube keeps a shear stress of about 1 GPa, and aged them: it put a vacancy (neutral, and +2) or a proton at each O, or a hydride beside each metal atom, relaxed, undid that and relaxed again, and kept any form that was over 0.04 eV lower with no O–O or metal–metal bond. A wider search can still find lower ones. A sputtered or ALD film isn't made so, and its structure may differ.", "known_errors": "An initial-state shift can have the wrong sign beside a defect: in our first 450 or so defects, r²SCAN's hole added 0.4 to 1.0 eV at a hydroxyl, and took 0.3 to 1.0 eV from a metal with trapped electrons, 0.2 ± 0.1 from a hydride's metal and 0.1 ± 0.2 from an O beside a vacancy. Beside a charged defect that was alone, with no free carriers, the shifts would be roughly 0.2 eV higher for each positive charge and lower for each negative one, which can be 100% of them, and that isn't added. The few drawn atoms leave the zero of the shifts with a hole unsure by about 0.04 eV, or 8% of a shift of 0.5 eV. In five defects' cells, a cutoff of 600 eV or four k-points moved r²SCAN's shifts by at most 0.01 eV, or 2% of their mean size. Between gases, such shifts were within about 5% of those of PySCF with all electrons, though each metal had only two or three gases. No larger cell was tried, and no second code has repeated a film.", "lab_check": "Against hydroxyls' measured O 1s shifts in eight crystalline hydroxides and oxyhydroxides, r²SCAN's were 14% (0.16 eV) off on average, mostly too small, which passes our bar of 25%. LAK's and HSE06's were 12% off. In amorphous InGaZnO₄, ZnGa₂O₄ and ZnAl₂O₄, seven separations of O 1s from a metal's line, less the same in that metal's own oxide, were 92% (0.23 eV) off in r²SCAN, which misses that bar, though the sources themselves scatter by 0.1 to 0.3 eV. The shifts of metal–metal bonds in GaSe and InSe had the right sign and were 33% too small, but are too few for a test. No shift at a vacancy or a hydride was checked.", "series": "XPS shifts: single H atoms in oxygen vacancies in amorphous In–Zn oxide (In:Zn = 1:1)", "cell": {"name": "cell 6, site 132, from a later search", "atoms_with_no_defect": "In36 Zn36 O90", "side_Å": 12.78, "film's_density_g/cm³": 6.32}, "charge": "−1", "hydrogen_is": "H on metal", "metals_about_the_vacant_site_in_the_perfect_film": "InZn3", "atoms_within_4_Å_of_the_defect_or_described_below,_by_their_numbers_in_this_cell,_xyz_in_Å": "the vacant site: -0.21 0.97 2.10; H 161: 0.00 0.00 0.00; Zn 46: 0.05 -0.39 -1.69; Zn 38: -0.02 1.78 0.06; In 31: -0.48 -0.53 3.28; Zn 63: -2.10 1.33 1.69; Zn 45: 0.03 2.81 3.20; O 149: 1.06 1.66 -1.58; O 109: 0.21 3.35 1.26; Zn 55: -0.59 -2.78 0.23; O 112: -1.05 -2.13 -1.65; In 8: 2.68 0.91 2.72; O 95: -2.01 2.17 -0.08; O 140: -1.44 -1.94 1.77; O 154: -1.33 0.90 -2.54; O 134: 2.03 2.84 3.23; O 102: -2.73 2.61 3.03; O 138: -0.47 2.31 5.03; O 128: 1.88 -0.04 4.38; O 73: -2.62 -0.44 3.91; O 75: 1.54 -1.52 -2.62; O 137: 3.09 -0.91 1.60; O 127: 3.08 1.81 0.79; O 99: 1.24 -3.42 0.39; Zn 51: -0.13 2.47 -2.81; Zn 52: 2.26 3.66 1.26; O 159: -3.88 0.41 1.42; Zn 66: -2.56 2.06 4.91; O 92: 0.59 -2.54 3.49; In 22: -3.28 1.35 -1.65; Zn 70: 2.02 -3.07 -1.41; In 25: 0.74 0.83 5.94; O 132: -0.49 -1.02 5.53", "about_this_form": ["In r²SCAN this form's highest filled level lies over the conduction edge or within 0.3 eV of it, so in a larger cell the band may take its electrons.", "Its H is bonded as at charge +1, and metals nearby trap the two further electrons. Except in Ga-rich films with no In, such forms nearly always lie over their site's form at +1 in HSE06, even with the Fermi level at the conduction edge."], "atoms": [{"line": "O 1s of atom 149", "is": "the most changed O within 4 Å", "neighbours_(and_how_many_O_each_metal_has)": "Zn at 1.90 Å (4 O), Zn at 1.96 Å (3 O), In at 2.05 Å (6 O), Zn at 2.29 Å (4 O)", "from_the_defect_Å": 2.52, "in_the_perfect_film": "Zn at 1.93 Å (4 O), Zn at 2.00 Å (4 O), Zn at 2.06 Å (4 O), In at 2.15 Å (6 O)", "moved_from_there_Å": 0.43, "initial-state_shift_in_r²SCAN_eV": -0.34, "of_which_the_change_from_the_perfect_film_eV": -0.84, "shift_with_the_hole_eV": {"r²SCAN": -0.25, "LAK": -0.28, "HSE06": -0.29}}, {"line": "Zn 2p of atom 46", "is": "the nearest metal to an H on metal", "neighbours": "O at 2.06, 2.07, 2.09 and 2.29 Å; H at 1.74 Å; nearest metal Zn at 2.78 Å", "from_the_defect_Å": 1.74, "in_the_perfect_film": "O at 1.99, 2.02, 2.03 and 2.06 Å; nearest metal Zn at 2.92 Å", "moved_from_there_Å": 0.32, "initial-state_shift_in_r²SCAN_eV": 0.23, "of_which_the_change_from_the_perfect_film_eV": -0.22, "shift_with_the_hole_eV": {"r²SCAN": 0.06, "LAK": 0.03, "HSE06": 0.03}}, {"line": "In 3d of atom 31", "is": "a metal with a share of the trapped electrons", "neighbours": "O at 2.23, 2.27, 2.29 and 2.31 Å; nearest metal Zn at 2.93 Å", "from_the_defect_Å": 1.93, "in_the_perfect_film": "O at 2.14, 2.16, 2.18, 2.20, 2.24 and 2.37 Å; nearest metal Zn at 2.93 Å", "moved_from_there_Å": 0.27, "s_electrons_gained_in_r²SCAN": 0.16, "initial-state_shift_in_r²SCAN_eV": 0.19, "of_which_the_change_from_the_perfect_film_eV": 0.1, "shift_with_the_hole_eV": {"r²SCAN": -0.58, "LAK": -0.55, "HSE06": -0.64}}], "other_atoms_within_4_Å": {"columns": "the atom (and its neighbours), its distance from the defect in Å, its initial-state shift in r²SCAN, and the change in that from the perfect film, in eV", "rows": ["Zn 38 (3 O and 1 H, was 4 O) 1.78 0.54 0.32", "Zn 63 (3 O, was 4 O) 1.97 0.59 0.70", "Zn 45 (4 O, was 5 O) 2.15 0.27 0.47", "O 109 (InZn3) 2.55 -0.04 0.30", "Zn 55 (4 O) 2.85 0.09 0.00", "O 112 (InZn3) 2.89 -0.12 -0.20", "In 8 (5 O) 2.95 -0.07 0.05", "O 95 (In2Zn2) 2.96 0.09 0.08", "O 140 (In2Zn2) 3.00 -0.24 -0.03", "O 154 (In2Zn2) 3.01 -0.01 -0.08", "O 134 (InZn3) 3.13 -0.23 0.07", "O 102 (InZn3) 3.14 -0.06 0.12", "O 138 (InZn3) 3.23 0.15 -0.03", "O 128 (In2Zn, was In3Zn) 3.25 -0.10 -0.35", "O 73 (In3) 3.32 -0.62 -0.17", "O 75 (Zn4) 3.40 0.38 -0.03", "O 137 (In3Zn, was In2Zn) 3.60 0.27 0.20", "O 127 (In3Zn) 3.64 -0.23 -0.09", "O 99 (In2Zn2) 3.66 0.46 0.05", "Zn 51 (4 O) 3.74 -0.05 -0.30", "Zn 52 (6 O) 3.74 -0.42 0.07", "O 159 (InZn3) 3.77 -0.16 0.03", "Zn 66 (4 O) 3.82 -0.42 0.00", "O 92 (In3Zn) 3.86 -0.02 -0.06", "In 22 (6 O) 3.91 -0.21 -0.05", "Zn 70 (4 O) 3.94 0.15 -0.02", "In 25 (5 O) 3.96 -0.02 -0.16", "O 132 (In4) 3.97 -0.39 -0.21"]}, "initial-state_shifts_in_r²SCAN_of_the_cell's_89_O": {"mean_change_from_the_perfect_film_of_the_18_within_4_Å_eV": -0.07, "greatest_eV": {"here": 0.51, "at_the_same_sites_in_the_perfect_film": 0.5}, "number_over_+0.8_eV": {"here": 0, "at_the_same_sites_in_the_perfect_film": 0}}, "rough_addition_to_the_shifts_beside_the_defect_if_it_were_alone,_with_no_background_or_free_carriers,_as_a_point_charge_in_the_film's_calculated_static_permittivity_eV": -0.18, "mean_seconds_for_one_hole_on_16_vCPUs,_with_the_last_two_starting_from_r²SCAN's_orbitals": {"the start in PBEsol": 232, "r²SCAN": 509, "LAK": 569, "HSE06": 2189}, "run_times": ["r²SCAN ground state, with core levels and field gradients, in VASP, 2 runs (162 atoms): 517 to 808 s each on 16 vCPUs (Intel Xeon).", "single points with a core hole in r²SCAN, then LAK, then HSE06, in VASP, 3 runs (162 atoms): 3,049 to 4,189 s each on 16 vCPUs (AMD EPYC, Intel Xeon).", "LAK ground state, with core levels and field gradients, in VASP (162 atoms): 872 s on 16 vCPUs (Intel Xeon).", "HSE06 ground state, with core levels and field gradients, in VASP (162 atoms): 2,792 s on 16 vCPUs (Intel Xeon)."]}